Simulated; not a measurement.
{"step": "cyclo[C(CC)CHCH(O)CHCHCH]* → cyclo[C(CC)CCH(O)CHCHCH]* + H*", "face": "Mo(111)", "about": "Part of a network of reactions for the thermal atomic layer deposition of Mo on itself. The slab was cut from the crystal at rev-vdW-DF2's lattice (a = 3.149 Å), and is 9.7 Å thick, with its lowest 50% of atoms held. In rev-vdW-DF2 its surface energy is 8% above that of the lowest face that was tried, (110). In rev-vdW-DF2's tests of this slab with Cl, CO and an adatom, a finer k-mesh than the energies' moved an energy of adsorption by up to 0.03 eV (1.5%), a wider cell (where the site was the same) by 0.010 eV (0.6%), and more held layers by 0.06 eV (3.7%), where the percentages are of those energies' mean size.", "method": "Plane-wave PAW DFT in our DFT code. rev-vdW-DF2 made the structures and vibrations, from starts that learned potentials proposed, and r²SCAN+rVV10, optB88-vdW and RPBE are single points on those structures. optB88-vdW is close kin to rev-vdW-DF2, so their agreement shows little, and RPBE has no dispersion, so it binds large fragments too weakly. A star marks what is adsorbed. Each fragment is alone in its cell on a clean face, where a film that grows is crowded and rough. Energies are electronic, with no zero-point energy unless they say so. The slab is Mo84, with its lowest 42 atoms held, in a cell of 1.20 nm² by 27.5 Å, with a dipole correction. Its k-mesh is 2×2 shifted for structures and 3×3 shifted for energies, which are extrapolated from a Gaussian smearing of 0.2 eV. Each energy had a search for lower electronic states. rev-vdW-DF2's also tested for a magnet, and the other methods have spin only where it found one. Wavenumbers are with the slab held still, so by the reduced mass the stretch of a bond to one of its atoms is too low, by up to about half where that atom is much the lighter. Reactants and products are each at their lowest found, and apart, from runs that aren't among those timed here. Atoms count as bonded within 1.22 times the sum of their covalent radii plus 0.1 Å, and hollows of different stacking aren't told apart.", "search": "The learned potential PET-MAD began 18 scans and 40 guesses with the bonds half made, and refined the lowest, which it also tried at 24 other places. Another learned potential climbed from 32 copies of the lowest tops. DFT tried 3 of the lowest paths, and a lower one may exist. Moves between sites and conformers are taken to be faster than the step. One calculator jumped between all these structures, which is the likely cause of any warning on its trajectory's energy.", "known_errors": ["Against 15 barriers of small molecules on Ru, Rh, Ir and NiAl, derived from measurements (three are those of functionals that match molecular beams, one of them RPBE), the mean absolute error was 0.41 eV (46% of the mean size) in rev-vdW-DF2, 0.50 (55%) in r²SCAN+rVV10, 0.35 (39%) in optB88-vdW and 0.16 (18%) in RPBE. On average rev-vdW-DF2 put the 7 from the gas 0.56 eV (77%) too low, the 5 splittings on the surface 0.29 eV (31%) too low and the 3 recombinations 0.28 eV (22%) too high. In rev-vdW-DF2, 29 differences between them of over 0.2 eV (0.87 on average) were 58% off, and 86% had the right sign. So rev-vdW-DF2 missed our pass mark (0.2 eV and 25%, with differences under 50% off and 85% right in sign). RPBE met it. Trends between faces are barely tested. No measured case had a halogen, a precursor or a large ligand, or was on Mo or a silicide.", "A random 162 steps were searched again on PET-MAD alone, about three times as hard and from another seed. In rev-vdW-DF2 its top was over 0.1 eV lower (about 14% of a typical barrier) in 24, and that much higher in 11. Only 10 of the lower ones were converged saddles that lead to the products, and those were at most 0.5 eV lower.", "As a test of the program alone, VASP made r²SCAN+rVV10 single points on the same structures for 1099 steps of smaller fragments without spin. Its barriers differed from our DFT code's by a mean 0.004 eV (0.6% of their mean size), and by at most 0.03."], "outcome": "The top is a saddle that was converged on DFT's forces, with a negative curvature along its mode. DFT relaxations from its two sides gave the structures before and after it. Those could stop at 0.05 eV/Å, so either may be a shelf and no true minimum.", "top_above_the_reactants_eV": {"rev-vdW-DF2": 0.66, "r²SCAN+rVV10": 0.75, "optB88-vdW": 0.71, "RPBE": 0.69, "range": "0.09 eV, 13% of their mean size (0.09 eV without RPBE)"}, "reaction_energy_eV": {"rev-vdW-DF2": -0.34, "r²SCAN+rVV10": -0.38, "optB88-vdW": -0.33, "RPBE": -0.37, "range": "0.05 eV, 14% of their mean size (0.05 eV without RPBE)", "signs": "agree"}, "rates": {"about": "By transition-state theory, at kT/h over the highest in free energy of the top and the two sides, with no tunnelling, diffusion or count of equivalent paths. Where two fragments meet, a constant is per site, and is to be multiplied by both coverages. The adsorbate's atoms vibrate harmonically on a rigid slab, with imaginary modes and those under 50 cm⁻¹ raised to that, which understates the entropy of what is loosely bound.", "°C": [200, 300, 400], "forward": {"rev-vdW-DF2_zero_point_change_to_the_top_eV": -0.12, "rev-vdW-DF2_prefactor_over_the_top_at_300_°C_per_s": "6.2e+12", "log10_rate_constant_per_s": {"rev-vdW-DF2": [7.0, 8.1, 8.8], "r²SCAN+rVV10": [6.1, 7.3, 8.2], "optB88-vdW": [6.5, 7.6, 8.4], "RPBE": [6.7, 7.8, 8.6], "range": [0.9, 0.8, 0.6], "range_without_RPBE": [0.9, 0.8, 0.6]}}, "backward": {"rev-vdW-DF2_zero_point_change_to_the_top_eV": -0.03, "rev-vdW-DF2_prefactor_over_the_top_at_300_°C_per_s": "6.3e+12", "log10_rate_constant_per_s": {"rev-vdW-DF2": [2.4, 4.2, 5.5], "r²SCAN+rVV10": [1.1, 3.2, 4.6], "optB88-vdW": [2.0, 3.9, 5.3], "RPBE": [1.8, 3.8, 5.1], "range": [1.3, 1.0, 0.9], "range_without_RPBE": [1.3, 1.0, 0.9]}}}, "in_rev-vdW-DF2": {"apart": {"cyclo[C(CC)CHCH(O)CHCHCH]*": "C to 4 Mo; C to 3 Mo; C to 1 Mo (×4); O to 1 Mo; C to 2 Mo", "cyclo[C(CC)CCH(O)CHCHCH]*": "C to 4 Mo (×2); C to 1 Mo (×4); C to 2 Mo; O to 1 Mo", "H*": "H to 2 Mo"}, "along_the_path": {"before": {"eV_against_the_top_on_the_structures_mesh": -0.62, "parting_C13–H14_Å": 1.12, "bonded": "C to 4 Mo; C to 3 Mo; C to 1 Mo (×4); O to 1 Mo; C to 2 Mo"}, "top": {"eV_against_the_top_on_the_structures_mesh": 0.0, "parting_C13–H14_Å": 1.71, "bonded": "C to 4 Mo; C to 3 Mo; C to 1 Mo (×4); O to 1 Mo; C to 2 Mo; H to 2 Mo"}, "after": {"eV_against_the_top_on_the_structures_mesh": -1.12, "parting_C13–H14_Å": 3.56, "bonded": "C to 4 Mo (×2); C to 1 Mo (×4); O to 1 Mo; C to 2 Mo; H to 2 Mo"}}, "at_the_top": {"bonds_to_the_slab_Å": {"C1–Mo(s)": [2.08, 2.2, 2.22, 2.23], "C2–Mo(s)": [2.2, 2.44, 2.52], "C3–Mo(s)": [2.2], "C4–Mo(s)": [2.34], "C6–Mo(s)": [2.41], "C8–Mo(s)": [2.51], "O12–Mo(s)": [1.93], "C13–Mo(s)": [2.22, 2.23], "H14–Mo(s)": [1.87, 1.96]}, "own_bonds_Å": {"C1–C2": 1.42, "C2–C3": 1.47, "C3–C4": 1.44, "C4–C6": 1.42, "C6–C8": 1.41, "C8–C10": 1.52, "C10–O12": 1.41, "C3–C13": 1.45, "C10–C13": 1.52}, "bader_charge_e": -2.81, "bader_charges_e": {"C1": -0.91, "C2": -0.47, "C3": -0.1, "C4": -0.13, "C6": -0.1, "C8": -0.14, "C10": 0.57, "O12": -1.07, "C13": -0.38}, "work_function_eV": {"clean": 4.27, "with_it": 4.16}, "d_band_centre_of_the_bonded_atoms_when_clean_eV": -0.16, "largest_move_of_a_slab_atom_Å": 0.23, "wavenumbers_cm-1": "815i 129 167 198 229 274 305 363 385 420 447 452 483 513 537 580 620 652 723 782 802 876 910 954 967 997 1011 1047 1094 1124 1198 1247 1273 1274 1285 1305 1389 1433 2854 2999 3075 3094", "structure_Å": "C1 0.00 0.00 0.46; C2 0.24 1.33 0.88; C3 -0.73 2.05 1.73; C4 -0.32 3.30 2.32; H5 0.73 3.49 2.55; C6 -1.31 4.31 2.46; H7 -1.00 5.33 2.70; C8 -2.66 4.02 2.18; H9 -3.41 4.82 2.20; C10 -3.15 2.59 2.34; H11 -3.10 2.24 3.39; O12 -4.48 2.38 1.90; C13 -2.14 1.93 1.42; H14 -2.88 0.46 0.94; Mo(s) -0.35 1.04 -1.47; Mo(s) 0.59 -1.61 -0.71; Mo(s) 2.13 0.54 0.09; Mo(s) -1.92 -0.99 0.04; Mo(s) 1.40 2.98 -0.65; Mo(s) -1.23 3.53 0.18; Mo(s) -5.30 2.04 0.19; Mo(s) -2.88 1.47 -0.63"}}, "run_times": ["a search for a fragment's poses with the learned potential PET-MAD (98 atoms): 1,110 s on 16 vCPUs (Intel Xeon).", "a search for a step's saddles with the learned potential PET-MAD (98 atoms): 1,105 s on 16 vCPUs (Intel Xeon).", "rev-vdW-DF2 search for a saddle and its ends in our DFT code, with the learned potential PET-MAD choosing the steps, 2 runs (98 atoms): 658 to 2,786 s each on 16 vCPUs (AMD EPYC, Intel Xeon).", "rev-vdW-DF2 relaxation of a slab in our DFT code (84 atoms): 71 s on 16 vCPUs (Intel Xeon).", "rev-vdW-DF2 single point on a slab in our DFT code, with a search for lower electronic states, 3 runs (84 to 98 atoms): 73 to 890 s each on 16 vCPUs (AMD EPYC, Intel Xeon).", "r²SCAN+rVV10 single point on a slab in our DFT code, with a search for lower electronic states, 2 runs (84 to 98 atoms): 220 to 368 s each on 16 vCPUs (AMD EPYC).", "optB88-vdW single point on a slab in our DFT code, with a search for lower electronic states, 2 runs (84 to 98 atoms): 70 to 109 s each on 16 vCPUs (AMD EPYC).", "RPBE single point on a slab in our DFT code, with a search for lower electronic states, 2 runs (84 to 98 atoms): 80 to 259 s each on 16 vCPUs (AMD EPYC, Intel Xeon).", "searches for saddles and their ends with a learned potential, and not DFT (98 atoms): 23 s on one shared H100.", "rev-vdW-DF2 force constants of an adsorbate by finite differences in our DFT code, 3 runs (98 atoms): 849 to 971 s each on 16 vCPUs (AMD EPYC, Intel Xeon)."]}